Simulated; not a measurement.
{"formula": "Hf5NbC5", "space_group": "C2/m", "property": "Bader charges", "method": {"name": "r²SCAN, with Bader's analysis of the density", "program": "our DFT code", "known_error": "In our tests on over 100 crystals, our DFT code's and VASP's mean charges of an element differed by 0.01 e in the median, and by about 0.3 e at most, in perchlorates, where our DFT code's match a calculation with all the electrons."}, "notes": ["Sites are numbered by element in the order of the structure's list, and are given only where an element's atoms differ by 0.05 e or more.", "A Bader charge is not an oxidation state: in a salt it's usually smaller, and in an alloy it also counts how the atoms share the space.", "Our own script averages the atoms' charges, and gives any maximum of the density on a bond between two like atoms of a non-metal or metalloid to those atoms.", "Electrons between the atoms, as in an electride, count as an atom's unless the density has a maximum there.", "The values leave out spin–orbit coupling."], "structure": {"cell": {"a": 10.275, "b": 4.597, "c": 6.526, "beta": 108.44}, "sites": [["Hf", "2a", 0, 0, 0], ["Hf", "4i", 0.3251, 0, 0.1712], ["Hf", "4i", 0.3302, 0, 0.6552], ["Nb", "2c", 0, 0, 0.5], ["C", "2d", 0, 0.5, 0.5], ["C", "4i", 0.1649, 0, 0.8322], ["C", "4i", 0.1668, 0, 0.3342]], "relaxed_in": "r²SCAN", "starting_structure": "a calculated one from the Alexandria database"}, "values": {"mean_charges_e": {"Hf": 1.73, "Nb": 1.86, "C": -2.1}, "charges_of_unlike_sites_e": {"Hf1": 1.48, "Hf2": 1.83, "Hf3": 1.76, "C1": -2.05, "C2": -2.11, "C3": -2.11}, "mean_basin_volumes_Å3": {"Hf": 13.3, "Nb": 11.5, "C": 13.6}}, "ground_state": {"method": "r²SCAN", "program": "our DFT code", "energy_above_hull_meV_per_atom": 75, "magnetic_order": "none"}, "run_times": {"this_property": ["Our DFT code, r²SCAN single point with Bader charges (11 atoms, 648 k-points): 20 s on 16 vCPUs (AMD EPYC)."]}}